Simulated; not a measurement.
{"material": "amorphous Y₀.₆Zr₀.₄O₁.₇ on Si", "family": "amorphous insulators on silicon, germanium and other cubic channels", "design": {"channel": "Si", "host": "Y", "guest": "Zr", "share": 0.4, "nitrogen": 0}, "what": "one cell of amorphous Y₀.₆Zr₀.₄O₁.₇", "formula": "Y22Zr15O63", "method": "Quenched from the melt with the learned potential PET-MAD, which also gave the vibrations, and relaxed with its cell in r²SCAN (our DFT code). The gap with vibrations is from one snapshot, so its difference from the gap at rest is noisy. A gap is at Γ. It passes over one filled level for every 20 anions, and up to as many empty ones that are spread over fewer than ten atoms. The optical permittivity is from r²SCAN in VASP.", "check_against_measurements": {"summary": "This method failed its check, against internal photoemission from one group on 12 channels and photoemission from seven groups on silicon. Between channels, a change in the insulator's conduction edge over the channel's valence edge was 0.68 eV off (root mean square), where 0.5 was allowed and predicting no change gives 0.70. A change of insulator was 0.69 eV off for electrons, against 0.64, and 0.87 for holes, against 0.92. Without silica, both were about twice as far off as predicting no change. Against internal photoemission, the conduction edges of insulators other than silica lay 0.5 eV too low on silicon, on average, and 0.5 eV too high on germanium. Barriers for holes were 0.7 eV too high on average, and Al₂O₃'s and HfO₂'s on silicon 0.9 to 2.3 eV too high. Nine of the alloy channels weren't compared, SiGe among them. The channel's gap, which the barrier for electrons subtracts, is unchecked, as are the density, the permittivity and the bonds.", "properties": {}}, "caveats": ["By our own rule, a cell is partly crystallised if its cations' strongest Bragg peak is over half a perfect crystal's. Glassy ones have 0.15 to 0.4 of it, and some lie between.", "The hybrid's gaps of these glasses can miss those of real films by about 2 eV either way. Silica's is 9.9 eV against a measured 8.9 (Afanas'ev and Stesmans, 2000)."], "quench_ps": 13.8, "partly_crystallised": false, "density_g_cm3": 5.28, "optical_permittivity_zz": 4.179, "gap_ev": {"r2scan": 4.072, "hse06": 5.128, "dielectric_dependent_pbe0": 5.793, "dielectric_dependent_pbe0_with_vibrations": 5.563}, "cations": {"Y": {"anions_around": 6.955, "median_bond_angstrom": 2.316}, "Zr": {"anions_around": 6.2, "median_bond_angstrom": 2.119}}, "largest_force_left_ev_angstrom": 0.041, "structure_from_learned_potential": {"lattice_angstrom": [[11.128, 0.0, 0.0], [0.0, 11.128, 0.0], [0.0, 0.0, 11.128]], "sites_fractional": [["Y", 0.7905, 0.4741, 0.0765], ["Y", 0.4856, 0.8539, 0.565], ["Y", 0.2846, 0.2856, 0.3168], ["Zr", 0.1198, 0.5053, 0.8577], ["Zr", 0.1344, 0.7214, 0.1564], ["O", 0.4317, 0.2977, 0.9796], ["O", 0.7499, 0.3164, 0.9531], ["Y", 0.348, 0.4666, 0.0731], ["O", 0.2044, 0.3856, 0.963], ["O", 0.099, 0.8904, 0.8093], ["O", 0.6934, 0.173, 0.7001], ["O", 0.8078, 0.6177, 0.4843], ["O", 0.9885, 0.7387, 0.6201], ["Y", 0.6308, 0.0782, 0.3314], ["O", 0.9776, 0.4124, 0.9663], ["O", 0.6108, 0.0515, 0.9456], ["O", 0.3296, 0.8787, 0.4362], ["O", 0.7682, 0.6819, 0.7038], ["Zr", 0.6355, 0.7149, 0.8275], ["O", 0.2973, 0.1916, 0.4994], ["Zr", 0.0272, 0.0437, 0.7296], ["O", 0.0424, 0.5222, 0.5194], ["Y", 0.6442, 0.5202, 0.5874], ["O", 0.8726, 0.0931, 0.8787], ["Y", 0.939, 0.7984, 0.8707], ["O", 0.0189, 0.8365, 0.0513], ["Zr", 0.9254, 0.5642, 0.6542], ["Y", 0.9014, 0.2951, 0.8195], ["O", 0.6295, 0.3259, 0.4778], ["O", 0.1915, 0.6185, 0.0155], ["O", 0.3511, 0.8652, 0.7381], ["O", 0.95, 0.1953, 0.644], ["O", 0.793, 0.4182, 0.6747], ["O", 0.2684, 0.4299, 0.4583], ["O", 0.1207, 0.9826, 0.5898], ["Zr", 0.3511, 0.5697, 0.3924], ["Y", 0.915, 0.2109, 0.3055], ["O", 0.8627, 0.9353, 0.6983], ["O", 0.989, 0.6678, 0.2403], ["O", 0.184, 0.4299, 0.2029], ["Y", 0.4758, 0.2088, 0.5756], ["O", 0.0251, 0.4198, 0.7251], ["O", 0.7938, 0.1219, 0.4338], ["O", 0.4227, 0.1354, 0.749], ["O", 0.1019, 0.1694, 0.8342], ["Y", 0.9081, 0.8595, 0.2306], ["Y", 0.1529, 0.0172, 0.0941], ["Zr", 0.0819, 0.3274, 0.098], ["O", 0.7493, 0.8422, 0.9134], ["O", 0.5391, 0.5566, 0.4176], ["Y", 0.9322, 0.518, 0.3552], ["O", 0.2178, 0.6419, 0.7699], ["O", 0.1074, 0.9054, 0.2589], ["Y", 0.6328, 0.8629, 0.087], ["O", 0.7146, 0.2421, 0.2188], ["O", 0.9058, 0.3422, 0.4507], ["O", 0.7634, 0.993, 0.1797], ["O", 0.6853, 0.5723, 0.9223], ["O", 0.6526, 0.7983, 0.4707], ["Zr", 0.3704, 0.5394, 0.7065], ["Zr", 0.8284, 0.8099, 0.5562], ["Zr", 0.451, 0.9833, 0.8379], ["O", 0.5065, 0.4106, 0.6952], ["O", 0.5136, 0.9762, 0.1942], ["O", 0.2307, 0.2094, 0.1113], ["O", 0.413, 0.5591, 0.8922], ["Y", 0.5777, 0.3993, 0.895], ["Zr", 0.3673, 0.8655, 0.2559], ["Y", 0.2831, 0.2346, 0.857], ["Zr", 0.7266, 0.0229, 0.7909], ["O", 0.5283, 0.6572, 0.687], ["O", 0.7351, 0.5094, 0.2764], ["O", 0.5011, 0.8104, 0.9377], ["O", 0.973, 0.6149, 0.8333], ["O", 0.3278, 0.0408, 0.958], ["O", 0.2757, 0.8398, 0.092], ["O", 0.4114, 0.4438, 0.2618], ["O", 0.7514, 0.7402, 0.1878], ["O", 0.2532, 0.3983, 0.728], ["Y", 0.3131, 0.7463, 0.9154], ["Y", 0.1804, 0.7958, 0.637], ["Y", 0.1128, 0.3406, 0.5578], ["Zr", 0.7878, 0.2508, 0.5558], ["O", 0.2721, 0.687, 0.278], ["O", 0.5961, 0.9074, 0.7273], ["O", 0.5327, 0.0395, 0.4981], ["O", 0.9345, 0.3855, 0.2001], ["O", 0.9842, 0.1538, 0.1178], ["O", 0.2989, 0.0413, 0.2426], ["Y", 0.4263, 0.1371, 0.1076], ["Y", 0.7837, 0.1431, 0.0538], ["O", 0.893, 0.883, 0.4178], ["Y", 0.1912, 0.0328, 0.4171], ["O", 0.5871, 0.4368, 0.1028], ["Zr", 0.5901, 0.3819, 0.2778], ["Zr", 0.6591, 0.6777, 0.3301], ["O", 0.1019, 0.2075, 0.3655], ["O", 0.4839, 0.2222, 0.2836], ["O", 0.3326, 0.6536, 0.5569], ["O", 0.5137, 0.7467, 0.2452]]}, "structure_after_r2scan": {"lattice_angstrom": [[11.146, 0.101, -0.178], [0.101, 10.858, -0.182], [-0.178, -0.182, 11.265]], "sites_fractional": [["Y", 0.779, 0.4935, 0.0842], ["Y", 0.4735, 0.8466, 0.5679], ["Y", 0.2979, 0.2761, 0.324], ["Zr", 0.1302, 0.5094, 0.8505], ["Zr", 0.1467, 0.6832, 0.1598], ["O", 0.4331, 0.2876, 0.977], ["O", 0.7551, 0.3192, 0.9543], ["Y", 0.361, 0.4688, 0.062], ["O", 0.2079, 0.3847, 0.9597], ["O", 0.0996, 0.8829, 0.8237], ["O", 0.6904, 0.176, 0.6924], ["O", 0.813, 0.5995, 0.4928], ["O", 0.9779, 0.7445, 0.6013], ["Y", 0.6393, 0.0762, 0.328], ["O", 0.9821, 0.4315, 0.9626], ["O", 0.6112, 0.0597, 0.939], ["O", 0.3199, 0.8806, 0.4324], ["O", 0.7672, 0.6813, 0.7052], ["Zr", 0.6312, 0.7154, 0.8305], ["O", 0.3096, 0.1869, 0.505], ["Zr", 0.0225, 0.0368, 0.7325], ["O", 0.059, 0.5299, 0.5264], ["Y", 0.6445, 0.5267, 0.5833], ["O", 0.8731, 0.0876, 0.8792], ["Y", 0.9362, 0.8024, 0.8905], ["O", 0.0192, 0.8239, 0.0705], ["Zr", 0.9268, 0.5595, 0.6514], ["Y", 0.9042, 0.2988, 0.8222], ["O", 0.6344, 0.3122, 0.4707], ["O", 0.203, 0.6296, 0.9935], ["O", 0.3447, 0.8718, 0.7303], ["O", 0.9436, 0.1851, 0.6505], ["O", 0.7952, 0.4175, 0.6739], ["O", 0.2829, 0.4302, 0.4589], ["O", 0.1177, 0.975, 0.5946], ["Zr", 0.3643, 0.5671, 0.3901], ["Y", 0.9318, 0.2016, 0.3037], ["O", 0.8552, 0.9343, 0.6961], ["O", 0.0135, 0.6846, 0.2739], ["O", 0.17, 0.4906, 0.1797], ["Y", 0.4936, 0.2032, 0.5803], ["O", 0.0278, 0.4144, 0.7224], ["O", 0.8111, 0.1114, 0.4267], ["O", 0.429, 0.1367, 0.7491], ["O", 0.0987, 0.1688, 0.8348], ["Y", 0.9058, 0.8549, 0.2347], ["Y", 0.1355, 0.0301, 0.1195], ["Zr", 0.0793, 0.3478, 0.0942], ["O", 0.7458, 0.8428, 0.9171], ["O", 0.5481, 0.5412, 0.4031], ["Y", 0.9432, 0.5198, 0.3612], ["O", 0.2261, 0.6464, 0.7637], ["O", 0.04, 0.0014, 0.2842], ["Y", 0.632, 0.8526, 0.0878], ["O", 0.7219, 0.242, 0.2212], ["O", 0.9125, 0.3422, 0.4548], ["O", 0.761, 0.9868, 0.1719], ["O", 0.6816, 0.5696, 0.919], ["O", 0.6288, 0.7448, 0.5074], ["Zr", 0.3776, 0.537, 0.7087], ["Zr", 0.8074, 0.799, 0.5658], ["Zr", 0.4554, 0.9816, 0.8362], ["O", 0.5114, 0.4028, 0.6833], ["O", 0.5089, 0.9773, 0.1854], ["O", 0.2294, 0.2268, 0.1288], ["O", 0.4228, 0.5314, 0.8844], ["Y", 0.5785, 0.3872, 0.8859], ["Zr", 0.3731, 0.8702, 0.26], ["Y", 0.2813, 0.2318, 0.848], ["Zr", 0.7229, 0.0292, 0.7886], ["O", 0.5249, 0.6513, 0.6954], ["O", 0.7411, 0.5062, 0.2812], ["O", 0.4917, 0.8098, 0.9348], ["O", 0.9847, 0.6268, 0.8198], ["O", 0.3234, 0.0292, 0.9531], ["O", 0.2547, 0.8447, 0.1147], ["O", 0.4037, 0.4353, 0.2531], ["O", 0.7576, 0.712, 0.1646], ["O", 0.2554, 0.3945, 0.7258], ["Y", 0.2719, 0.7966, 0.9114], ["Y", 0.1753, 0.7779, 0.6216], ["Y", 0.1294, 0.3452, 0.5574], ["Zr", 0.7967, 0.2486, 0.5493], ["O", 0.2926, 0.6886, 0.2743], ["O", 0.5944, 0.9041, 0.7283], ["O", 0.545, 0.0241, 0.4887], ["O", 0.9404, 0.3961, 0.2018], ["O", 0.9829, 0.1734, 0.1047], ["O", 0.29, 0.0455, 0.2546], ["Y", 0.4186, 0.1361, 0.104], ["Y", 0.7817, 0.1465, 0.0535], ["O", 0.7965, 0.8243, 0.3876], ["Y", 0.1885, 0.041, 0.4307], ["O", 0.5839, 0.4412, 0.1031], ["Zr", 0.5927, 0.3812, 0.2762], ["Zr", 0.6762, 0.6803, 0.3342], ["O", 0.1136, 0.2332, 0.379], ["O", 0.491, 0.2167, 0.2784], ["O", 0.3405, 0.6601, 0.5511], ["O", 0.5305, 0.7578, 0.2556]]}, "run_times": ["r²SCAN and HSE06 on the channel's crystal in our DFT code (8 atoms): 26 s on 16 vCPUs (Intel Xeon).", "melt, quench and vibrations of the glass with PET-MAD, 6 runs (100 atoms): 1,414 to 1,990 s each on 4 vCPUs (AMD EPYC).", "r²SCAN relaxation of the glass in our DFT code, 6 runs (100 atoms): 198 to 527 s each on 16 vCPUs (AMD EPYC, Intel Xeon).", "levels of the glass in our DFT code, once with HSE06 and twice with dielectric-dependent PBE0, 6 runs (100 atoms): 188 to 588 s each on 16 vCPUs (AMD EPYC, Intel Xeon).", "melt and quench of the insulator on the channel with PET-MAD, 10 runs (212 atoms): 784 to 1,228 s each on 16 vCPUs (AMD EPYC, Intel Xeon).", "r²SCAN relaxation of the stack in our DFT code, 10 runs (212 atoms): 115 to 446 s each on 16 vCPUs (AMD EPYC, Intel Xeon)."]}